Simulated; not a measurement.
{"series": "Decomposition of Ru(L)2 in the gas", "what_changes": "the ligand L", "about": "These values are gathered from the members' own records, and the series may have further members that aren't given here. A pair of members is compared in the methods that have both. The methods disagree on it if two put it in opposite orders, each by more than any stated margin, and it's otherwise too close to tell if one is within that margin. Signs are counted likewise. A percentage is null where the mean size is within the margin. Agreement between methods doesn't show that they're right.", "quantities": [{"quantity": "log10 of the forward rate per second of the first step of decomposition, or of a ceiling on it, at 300 °C", "methods_and_checks": ["Single points in Gaussian bases in the DFT code, on PBE0-D3(BJ) structures, for the single steps that a search with the learned potential OrbMol-v2 found likeliest. Saddles have transition-state theory's rates, and bonds that break without one a ceiling, from rejoining at every collision. The rates are for 10 Pa of the vapour in 100 Pa of N2, and are forward ones alone, so less is lost where the products rejoin. Surfaces, chains and routes of several steps aren't counted, and can be far faster. Against 5 measured rates of silanes' and aluminium alkyls' eliminations at high pressure, the rates were off by a mean factor of 18.1 in ωB97M-V, 19.8 in PBE0-D3(BJ) and 86.0 in r²SCAN-D4. As free-energy barriers, in ωB97M-V, 8 differences between them of over 0.2 eV (0.68 on average) were 29% off, and 100% had the right sign. So ωB97M-V missed our pass mark (tenfold, with differences under 50% off and 85% right in sign). No transition metal's rate was checked, nor the slowing at low pressure."], "members": [{"member": "Ru(EtCp)2", "note": "In ωB97M-V at 300 °C the fastest is Ru(EtCp)2 → Ru(cyclo[C(CH2)CHCHCHCH])(EtCp) + CH3, which has only a ceiling. It's for single molecules, with no oligomer counted. Its own record has doubts.", "ωB97M-V": -11.7, "PBE0-D3(BJ)": -10.4, "r²SCAN-D4": -7.5, "ωB97M(2)": -11.9, "CCSD(T)": -11.2}, {"member": "Ru(MeCp)2", "note": "In ωB97M-V at 300 °C the fastest is Ru(MeCp)2 → Ru(cyclo[C(CH2)CHCHCHCH])(MeCp) + H, which has only a ceiling. It's for single molecules, with no oligomer counted. Its own record has doubts.", "ωB97M-V": -18.5, "PBE0-D3(BJ)": -16.9, "r²SCAN-D4": -16.0, "ωB97M(2)": -18.4, "CCSD(T)": -18.3}, {"member": "Ru(dmpd)2", "note": "In ωB97M-V at 300 °C the fastest is Ru(dmpd)2 → Ru(CH3C(CH2)CHC(CH2)CH2) + Hdmpd, which has only a ceiling. It's for single molecules, with no oligomer counted. Its own record has doubts.", "ωB97M-V": -14.0, "PBE0-D3(BJ)": -13.8, "r²SCAN-D4": -14.2, "ωB97M(2)": -18.2, "CCSD(T)": -16.2}, {"member": "RuCp2", "note": "In ωB97M-V at 300 °C the fastest is RuCp2 → Ru(cyclo[CCHCHCHCH])Cp + H, which has only a ceiling. It's for single molecules, with no oligomer counted. Its own record has doubts.", "ωB97M-V": -26.4, "PBE0-D3(BJ)": -24.4, "r²SCAN-D4": -23.3, "ωB97M(2)": -25.8, "CCSD(T)": -25.5}, {"member": "RuO2", "note": "In ωB97M-V at 300 °C the fastest is RuO2 → RuO + O, which has only a ceiling. It's for single molecules, with no oligomer counted. Its own record has doubts.", "ωB97M-V": -36.8, "PBE0-D3(BJ)": -34.6, "r²SCAN-D4": -37.1, "ωB97M(2)": -41.7, "CCSD(T)": -38.4}], "agreement": {"margin": 0.5, "all methods": {"on_each_member's_sign": {"agree": 5, "disagree": 0}, "on_each_pair's_order": {"agree": 9, "disagree": 0, "too_close_to_tell": 1}}, "PBE0-D3(BJ) against ωB97M-V": {"on_each_member's_sign": {"agree": 5, "disagree": 0}, "on_each_pair's_order": {"agree": 10, "disagree": 0}, "mean_difference": 1.46, "mean_absolute_difference_as_percent_of_the_mean_size": 6.8, "mean_absolute_difference_in_changes_between_members_as_percent_of_their_mean_size": 7.5}, "r²SCAN-D4 against ωB97M-V": {"on_each_member's_sign": {"agree": 5, "disagree": 0}, "on_each_pair's_order": {"agree": 10, "disagree": 0}, "mean_difference": 1.86, "mean_absolute_difference_as_percent_of_the_mean_size": 9.6, "mean_absolute_difference_in_changes_between_members_as_percent_of_their_mean_size": 19.6}, "ωB97M(2) against ωB97M-V": {"on_each_member's_sign": {"agree": 5, "disagree": 0}, "on_each_pair's_order": {"agree": 9, "disagree": 0, "too_close_to_tell": 1}, "mean_difference": -1.72, "mean_absolute_difference_as_percent_of_the_mean_size": 9.3, "mean_absolute_difference_in_changes_between_members_as_percent_of_their_mean_size": 24.4}, "CCSD(T) against ωB97M-V": {"on_each_member's_sign": {"agree": 5, "disagree": 0}, "on_each_pair's_order": {"agree": 10, "disagree": 0}, "mean_difference": -0.44, "mean_absolute_difference_as_percent_of_the_mean_size": 5.0, "mean_absolute_difference_in_changes_between_members_as_percent_of_their_mean_size": 13.3}}}]}